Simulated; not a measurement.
{"material": "amorphous SiO₂/largely crystalline HfO₂ with an oxide layer of 75% In and 25% Lu", "family": "dipole layers between amorphous silica and largely crystalline hafnia", "design": {"dopant": "In", "codopant": "Lu", "share": 25}, "added_cations_1e14_per_cm2": {"In": 5.44, "Lu": 1.81}, "method": "Learned potentials made this structure. NEP89 quenched the two films, and PET-MAD relaxed them, and then, with every mass set to 25 u, melted the middle of the stack at 5000 K, held it at 3200 K for 4.5 ps, cooled it to 1400 K in 9 ps and then to 100 K, and relaxed it. r²SCAN at 500 eV (PAW, Γ point, dipole correction) then relaxed it for up to 12 steps, towards 0.12 eV/Å. Atoms tagged 0 stayed where the potentials put them, and those tagged 2 moved as one body. The undoped stacks' and crystalline oxides' values were calculated beforehand in the DFT code, with the same PAW files. A threshold shift is the vacuum step of a blank, which is the same stack with a layer of HfO₂, less this stack's.", "check_against_measurements": "This method missed its check: for six elements, differences between mean shifts were 0.32 V off, where 0.25 was allowed and predicting no change gives 0.44. That supports a large change's direction, and not its size. The other quantities are unchecked. No measured shift was compared for In. No measured shift was compared for Lu.", "limits": "There is no silicon channel, gate metal or fixed charge, and the layer was put at the interface by hand. The potentials have no explicit long-range electrostatics. PET-MAD's energies favour large dipoles more than r²SCAN's do, so it probably exaggerates differences between layers. The slab's free faces can set its gap. The melt's height is fixed by an assumed volume for each oxide, which the added thickness mostly repeats.", "note": "This is one small glass. Its step scatters from glass to glass by 0.6 to 1.2 V, depending on the layer, so only the mean of many is a prediction. A state's shares are as the DFT code divides it among the atoms, and another division would give other shares.", "zero_of_the_shifts": "The blank only adds HfO₂ to HfO₂, which should shift nothing, yet its vacuum step lies 0.26 ± 0.05 V from that of the stack with no layer, for an unknown cause. So the zero of these shifts is unsure by about that much, and those from the blank were mostly more negative than the measured ones. This layer's mean shift is negative from the blank and positive from the stack with no layer, so the calculation doesn't show which way it moves a threshold.", "threshold_shift_of_all_cells_V": {"mean": -0.205, "standard_error": 0.072, "cells": 127, "mean_from_the_stack_with_no_layer": 0.057}, "r2SCAN": {"vacuum_step_hafnia_less_silica_eV": -0.729, "slab_gap_eV": 2.371, "highest_filled_state_shares": {"O": 0.95, "Si": 0.0, "Hf": 0.05, "In": 0.0, "Lu": 0.0}, "lowest_empty_state_shares": {"O": 0.5, "Si": 0.04, "Hf": 0.01, "In": 0.44, "Lu": 0.0}, "threshold_shift_V": -1.177, "largest_force_left_eV_per_angstrom": 1.287, "dopants": {"In": {"effective_coordination_number": 4.61, "oxygen_bond_angstrom": 2.139, "share_of_its_oxygens_on_Si": 0.62, "share_of_its_oxygens_on_Hf": 0.48}, "Lu": {"effective_coordination_number": 6.16, "oxygen_bond_angstrom": 2.248, "share_of_its_oxygens_on_Si": 0.27, "share_of_its_oxygens_on_Hf": 0.73}}, "Si_O_Si_bridges": 41, "oxygens_on_one_Si": 14, "O_O_bonds": 0}, "structure_from_the_learned_potentials": {"cell_angstrom": [10.5, 10.5, 29.0], "elements": "O O O O O Si O Si O O O O Si O Si O Si O Si O O O O Si O Si Si Si O Si O O O Si O Si Si O Si Si O O Si O O Si O Si O O O O O O O Si Si O O O O Si O O O O O O Si O O Si O Hf O O O O Hf Hf O O Hf O O Hf O O Hf O Hf O O O O O Hf O Hf O O O O O O O Hf O O O Hf Hf Hf O O Hf O Hf Hf O O O Hf Hf Hf O O O O O O Hf Hf Hf O O Hf O O O O O O Hf In O O O O Lu O O In In O O O In In In O O O Lu", "tags": "00010111010101100110000000010110111000000010110111001100010111111011110112222121121122112121222212112222122121122112121222111122211211121111121211111111111111111111", "positions_angstrom": [[1.98, 3.914, 7.973], [7.871, 2.614, 8.091], [5.545, 5.747, 6.595], [10.346, 5.299, 12.706], [4.013, 0.08, 6.015], [5.334, 10.182, 12.951], [8.536, 6.012, 10.91], [10.154, 6.023, 11.252], [9.98, 6.447, 5.214], [3.855, 0.42, 12.876], [4.756, 4.007, 8.363], [10.228, 0.637, 15.391], [0.583, 4.335, 8.703], [6.679, 9.72, 10.007], [3.951, 8.045, 11.217], [0.914, 9.46, 8.953], [7.845, 2.907, 6.476], [3.145, 6.796, 11.835], [2.214, 10.285, 9.573], [8.814, 4.104, 5.955], [8.344, 1.584, 5.641], [6.611, 7.559, 8.272], [1.002, 4.284, 5.56], [5.262, 9.753, 6.631], [1.362, 9.98, 6.439], [8.335, 0.04, 6.163], [10.143, 5.045, 6.054], [6.803, 0.761, 10.5], [5.351, 8.254, 6.008], [7.59, 4.719, 11.259], [8.565, 9.44, 16.147], [2.798, 0.661, 8.267], [6.17, 4.634, 10.461], [2.264, 0.348, 12.434], [1.971, 9.801, 15.421], [9.176, 7.733, 5.852], [5.084, 4.227, 6.793], [10.095, 8.07, 7.149], [2.203, 3.553, 6.385], [0.196, 9.522, 7.504], [6.27, 3.27, 6.226], [4.989, 9.603, 8.218], [1.32, 0.785, 15.108], [9.394, 0.018, 7.418], [8.353, 1.114, 10.117], [5.149, 3.488, 9.869], [2.123, 1.965, 6.08], [0.017, 8.718, 12.65], [6.407, 0.61, 12.088], [3.84, 3.515, 10.84], [6.756, 10.362, 6.502], [8.835, 9.25, 5.234], [4.88, 8.721, 12.385], [5.038, 7.573, 10.124], [10.26, 2.956, 8.876], [2.582, 0.539, 6.668], [6.294, 7.138, 6.725], [3.115, 9.141, 10.324], [7.734, 7.048, 6.044], [6.759, 4.043, 15.706], [8.479, 3.516, 10.652], [6.722, 2.596, 16.333], [7.314, 4.599, 12.841], [10.488, 7.621, 11.422], [1.984, 0.792, 10.865], [10.331, 5.324, 7.656], [2.01, 1.857, 16.163], [0.578, 5.204, 10.124], [8.782, 2.528, 9.426], [8.807, 4.894, 19.902], [3.7, 4.014, 5.977], [5.839, 8.618, 9.194], [6.891, 10.441, 17.997], [1.77, 7.333, 22.259], [5.268, 0.65, 23.786], [0.02, 0.964, 21.96], [5.267, 3.458, 23.724], [1.692, 2.298, 20.059], [8.771, 2.083, 22.254], [5.242, 1.042, 18.428], [1.81, 10.138, 19.817], [1.768, 0.651, 23.782], [3.506, 3.739, 19.663], [0.304, 10.078, 17.765], [5.272, 8.711, 23.732], [5.271, 7.334, 22.263], [4.022, 4.495, 14.245], [3.612, 10.181, 17.89], [3.521, 9.999, 23.358], [1.751, 7.571, 20.082], [0.022, 10.001, 23.356], [6.967, 2.524, 17.981], [3.52, 0.965, 21.966], [8.77, 5.898, 23.784], [5.265, 5.897, 23.786], [7.024, 8.742, 21.781], [1.721, 1.095, 18.35], [0.02, 6.217, 21.964], [8.936, 0.58, 17.502], [5.352, 7.578, 20.068], [1.768, 5.897, 23.78], [3.52, 6.218, 21.964], [1.766, 3.458, 23.719], [7.019, 6.218, 21.971], [5.205, 7.135, 16.273], [3.513, 3.487, 21.769], [0.017, 4.747, 23.349], [10.348, 7.883, 14.055], [0.02, 8.738, 21.778], [1.841, 4.823, 19.784], [10.419, 3.581, 19.606], [3.516, 4.747, 23.35], [5.269, 2.083, 22.257], [8.702, 2.437, 20.156], [7.079, 7.702, 18.122], [7.021, 10.0, 23.362], [5.332, 2.304, 20.07], [1.769, 2.082, 22.25], [7.075, 9.067, 19.628], [1.773, 8.709, 23.728], [8.769, 3.459, 23.723], [0.015, 3.488, 21.766], [1.7, 6.292, 18.327], [5.353, 6.351, 18.362], [0.05, 8.977, 19.663], [8.872, 10.132, 19.422], [7.018, 3.492, 21.771], [7.02, 0.968, 21.972], [8.772, 8.71, 23.736], [7.188, 6.941, 14.156], [5.247, 10.114, 19.911], [7.018, 4.748, 23.355], [7.09, 3.737, 19.672], [3.536, 8.972, 19.708], [8.766, 7.633, 20.096], [8.775, 0.652, 23.784], [8.823, 6.266, 18.374], [10.387, 2.065, 18.146], [5.199, 1.967, 16.291], [1.584, 1.31, 13.57], [8.98, 6.647, 16.226], [3.529, 8.741, 21.776], [10.499, 7.587, 18.207], [8.771, 7.337, 22.264], [8.316, 0.078, 14.298], [0.025, 5.034, 18.07], [6.179, 9.975, 14.336], [3.542, 7.521, 18.3], [1.516, 9.404, 12.601], [0.15, 8.474, 16.113], [3.466, 2.292, 18.233], [5.828, 1.972, 9.922], [3.463, 4.863, 12.253], [3.571, 3.344, 16.181], [1.85, 7.15, 16.422], [7.049, 5.208, 18.156], [5.186, 4.858, 19.79], [9.116, 6.117, 14.145], [5.978, 5.295, 14.33], [7.111, 7.972, 15.96], [9.329, 9.828, 12.677], [3.542, 4.912, 17.679], [7.875, 1.566, 15.828], [3.461, 8.483, 16.346]]}, "structure_after_r2SCAN": {"cell_angstrom": [10.5, 10.5, 29.0], "elements": "O O O O O Si O Si O O O O Si O Si O Si O Si O O O O Si O Si Si Si O Si O O O Si O Si Si O Si Si O O Si O O Si O Si O O O O O O O Si Si O O O O Si O O O O O O Si O O Si O Hf O O O O Hf Hf O O Hf O O Hf O O Hf O Hf O O O O O Hf O Hf O O O O O O O Hf O O O Hf Hf Hf O O Hf O Hf Hf O O O Hf Hf Hf O O O O O O Hf Hf Hf O O Hf O O O O O O Hf In O O O O Lu O O In In O O O In In In O O O Lu", "tags": "00010111010101100110000000010110111000000010110111001100010111111011110112222121121122112121222212112222122121122112121222111122211211121111121211111111111111111111", "positions_angstrom": [[1.98, 3.914, 7.973], [7.871, 2.614, 8.091], [5.545, 5.747, 6.595], [10.652, 5.577, 12.484], [4.013, 0.08, 6.015], [4.98, 10.227, 12.953], [8.664, 6.007, 10.682], [10.255, 6.204, 11.027], [9.98, 6.447, 5.214], [3.676, 0.63, 12.551], [4.756, 4.007, 8.363], [10.006, 1.363, 14.805], [0.583, 4.335, 8.703], [6.524, 9.74, 10.112], [3.782, 8.106, 11.097], [0.914, 9.46, 8.953], [7.845, 2.907, 6.476], [2.813, 6.965, 11.593], [2.166, 10.351, 9.501], [8.814, 4.104, 5.955], [8.344, 1.584, 5.641], [6.611, 7.559, 8.272], [1.002, 4.284, 5.56], [5.262, 9.753, 6.631], [1.362, 9.98, 6.439], [8.335, 0.04, 6.163], [10.143, 5.045, 6.054], [6.655, 0.786, 10.591], [5.351, 8.254, 6.008], [7.682, 4.777, 11.185], [8.388, 9.963, 15.366], [2.798, 0.661, 8.267], [6.235, 4.621, 10.468], [2.099, 0.597, 12.132], [1.668, 10.307, 14.876], [9.176, 7.733, 5.852], [5.084, 4.227, 6.793], [10.095, 8.07, 7.149], [2.203, 3.553, 6.385], [0.196, 9.522, 7.504], [6.27, 3.27, 6.226], [4.989, 9.603, 8.218], [1.105, 1.317, 14.597], [9.394, 0.018, 7.418], [8.181, 1.158, 10.135], [5.039, 3.602, 9.946], [2.123, 1.965, 6.08], [-0.101, 8.963, 12.165], [6.379, 0.515, 12.286], [3.701, 3.826, 10.813], [6.756, 10.362, 6.502], [8.835, 9.25, 5.234], [4.604, 8.765, 12.34], [4.936, 7.576, 10.094], [10.26, 2.956, 8.876], [2.582, 0.539, 6.668], [6.294, 7.138, 6.725], [3.142, 9.32, 10.237], [7.734, 7.048, 6.044], [5.972, 4.414, 15.128], [8.553, 3.506, 10.698], [6.382, 2.944, 15.6], [7.555, 4.895, 12.786], [10.441, 7.821, 10.975], [1.828, 1.006, 10.589], [10.331, 5.324, 7.656], [1.826, 2.369, 15.596], [0.763, 5.25, 10.065], [8.759, 2.527, 9.439], [8.63, 5.305, 19.202], [3.7, 4.014, 5.977], [5.801, 8.607, 9.207], [6.71, 10.859, 17.294], [1.585, 7.756, 21.524], [5.083, 1.073, 23.052], [-0.165, 1.386, 21.226], [5.082, 3.88, 22.99], [1.509, 2.733, 19.346], [8.586, 2.506, 21.519], [5.039, 1.425, 17.734], [1.61, 10.56, 19.111], [1.583, 1.073, 23.047], [3.312, 4.184, 18.966], [0.056, 10.549, 17.076], [5.086, 9.133, 22.998], [5.086, 7.757, 21.529], [3.593, 4.92, 13.758], [3.401, 10.622, 17.206], [3.336, 10.422, 22.624], [1.61, 7.996, 19.337], [-0.163, 10.424, 22.622], [6.834, 2.904, 17.204], [3.334, 1.387, 21.232], [8.585, 6.32, 23.049], [5.08, 6.319, 23.052], [6.839, 9.165, 21.047], [1.533, 1.535, 17.671], [-0.165, 6.639, 21.23], [8.713, 1.094, 16.854], [5.166, 7.98, 19.354], [1.583, 6.32, 23.045], [3.334, 6.64, 21.229], [1.581, 3.88, 22.985], [6.834, 6.641, 21.237], [5.005, 7.296, 15.539], [3.328, 3.91, 21.035], [-0.168, 5.169, 22.614], [10.053, 8.131, 13.511], [-0.166, 9.16, 21.044], [1.639, 5.26, 19.086], [10.246, 4.042, 18.883], [3.331, 5.17, 22.616], [5.084, 2.505, 21.523], [8.507, 2.839, 19.409], [6.834, 8.145, 17.376], [6.836, 10.423, 22.628], [5.187, 2.719, 19.339], [1.584, 2.505, 21.516], [6.871, 9.477, 18.911], [1.588, 9.131, 22.993], [8.583, 3.881, 22.988], [-0.17, 3.911, 21.031], [1.554, 6.723, 17.596], [5.15, 6.717, 17.655], [-0.143, 9.428, 18.949], [8.668, 10.56, 18.72], [6.833, 3.914, 21.037], [6.835, 1.391, 21.238], [8.586, 9.132, 23.001], [6.96, 7.386, 13.501], [5.055, 10.513, 19.209], [6.833, 5.17, 22.621], [6.914, 4.127, 18.938], [3.341, 9.381, 18.98], [8.554, 8.064, 19.367], [8.59, 1.074, 23.049], [8.63, 6.694, 17.699], [10.19, 2.528, 17.453], [4.936, 2.17, 15.649], [1.415, 1.744, 13.046], [8.74, 7.092, 15.626], [3.343, 9.163, 21.042], [10.326, 8.019, 17.527], [8.586, 7.759, 21.53], [8.399, 0.672, 13.606], [-0.15, 5.487, 17.35], [5.173, 9.938, 14.55], [3.429, 7.99, 17.528], [1.398, 9.628, 12.283], [-0.039, 8.853, 15.514], [3.304, 2.727, 17.571], [5.656, 2.019, 10.147], [2.511, 5.02, 11.966], [3.476, 3.775, 15.553], [1.702, 7.624, 15.72], [6.883, 5.615, 17.457], [5.017, 5.261, 19.092], [8.858, 6.352, 13.682], [5.489, 5.986, 13.919], [6.855, 8.515, 15.271], [9.321, 10.166, 12.09], [3.343, 5.363, 17.056], [7.577, 2.058, 14.966], [3.387, 8.982, 15.574]]}, "run_times": ["melt and quench of 2 cells with the learned potential PET-MAD, 64 runs (164 atoms): 2,206 to 5,253 s each on 4 vCPUs (AMD EPYC, Intel Xeon).", "r²SCAN relaxation, 128 runs (164 atoms): 121 to 874 s each on 16 vCPUs (AMD EPYC, Intel Xeon).", "HSE06 single point, 4 runs (164 atoms): 380 to 559 s each on 16 vCPUs (AMD EPYC)."]}